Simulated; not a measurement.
{"formula": "C4H10N2S", "space_group": "P2_1/c", "property": "effective masses", "method": {"name": "r²SCAN+rVV10 without spin–orbit coupling or phonons, as the bare bands' conductivity masses, averaged over each edge's carriers at 300 K", "program": "The DFT code and BoltzTraP2 26.3.1", "known_error": "We have no test on crystals of molecules or on bands as narrow as its electrons', whose masses depend strongly on the functional, and whose real carriers often hop as small polarons."}, "notes": ["A carrier's mass is the harmonic mean over directions.", "The distance to the next band is the least at one k-point, among the states within 0.1 eV of the edge.", "Coordinates of k are in the reciprocal axes of the conventional cell.", "The remaining notes are on the crystal's structure and ground state.", "In a crystal of molecules, the gap in r²SCAN+rVV10 was typically 35 to 45% narrower than by G₀W₀ in our tests."], "structure": {"cell": {"a": 4.841, "b": 11.53, "c": 11.12, "beta": 105.22}, "sites": [["C", "4e", 0.0071, 0.1364, 0.3275], ["C", "4e", 0.0761, 0.0939, 0.1161], ["C", "4e", 0.3164, 0.243, 0.7379], ["C", "4e", 0.3844, 0.6253, 0.8631], ["H", "4e", 0.0284, 0.644, 0.467], ["H", "4e", 0.0666, 0.5241, 0.3733], ["H", "4e", 0.0958, 0.7122, 0.1443], ["H", "4e", 0.1532, 0.5696, 0.2074], ["H", "4e", 0.1651, 0.1032, 0.4095], ["H", "4e", 0.1996, 0.6257, 0.7818], ["H", "4e", 0.272, 0.0547, 0.1029], ["H", "4e", 0.3121, 0.6353, 0.9476], ["H", "4e", 0.3642, 0.2317, 0.0604], ["H", "4e", 0.492, 0.5415, 0.8654], ["N", "4e", 0.1383, 0.1657, 0.2278], ["N", "4e", 0.4248, 0.2209, 0.6405], ["S", "4e", 0.4058, 0.1578, 0.8672]], "relaxed_in": "r²SCAN+rVV10", "starting_structure": "a measured one from the Crystallography Open Database"}, "values": {"electron_mass_mₑ": 5.2, "electron_masses_by_direction_mₑ": {"at 2° from c": 2.6, "at 2° from the normal to the bc plane": 7.8, "along b": 18}, "electron_density_of_states_mass_mₑ": 8.8, "effective_density_of_conduction_states_at_300_K_per_cm3": 6.6e+20, "conduction_bottom_at": "near k = (0.27, 0.08, −0.13)", "distance_to_the_next_conduction_band_eV": 0.0, "hole_mass_mₑ": 2.6, "hole_masses_by_direction_mₑ": {"at 7° from c": 1.4, "along b": 3.8, "at 7° from the normal to the bc plane": 4.8}, "hole_density_of_states_mass_mₑ": 4.0, "effective_density_of_valence_states_at_300_K_per_cm3": 2e+20, "valence_top_at": "near k = (0.16, 0, 0.07)", "distance_to_the_next_valence_band_eV": 0.0}, "ground_state": {"method": "r²SCAN+rVV10", "program": "dft", "energy_above_hull_meV_per_atom": 131, "magnetic_order": "none"}, "run_times": {"this_property": ["r²SCAN+rVV10 single point with band energies, 7 runs (68 atoms, 20 k-points): from 7 s (bands at 1 k-point) to 60 s (bands at 215 k-points) on 16 vCPUs, summing to 3.9 min.", "BoltzTraP2, band interpolation and Boltzmann transport (68 atoms, 12 bands, 486 irreducible k-points): 22 s on 4 vCPUs (AMD EPYC).", "Together these used 64 vCPU-minutes."]}}